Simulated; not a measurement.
{"formula": "Cu2NiO2", "space_group": "C2/c", "property": "magnetic ground state among collinear orders", "method": {"name": "r²SCAN", "program": "dft", "known_error": "On insulators without a U in our tests, it told rightly whether a magnet has a net moment or is an antiferromagnet in 124 of 135, missed measured ordered moments by 0.4 μB on average, and gave an order to 9 of 22 that really have none. Its competing phases and elements may have used one too. Put on one zero, their energies agreed within 0.13 meV per atom in nine of ten, but about one magnetic run in fifty ended in another state."}, "notes": ["The moments are spins alone, and a site's is that within a sphere whose radius is about 0.4 of its atom's shortest bond.", "A label such as Cu1 counts that element's sites, in the structure's order.", "r²SCAN binds monovalent Cu in oxides too weakly against divalent Cu and the metal, by about 0.1 eV for each Cu atom in our test against measurement. So it makes Cu₂O unstable against CuO and Cu, though the real one is stable."], "caution": "Some of these results are doubtful; see the notes after them.", "values": {"magnetic_order": "antiferromagnetic", "kind_of_order_is_decided_in_this_method": true, "net_moment_μB_per_formula_unit": 0.0, "site_moments_μB": {"Cu1": [0.05, -0.05], "Ni": [1.47, -1.47], "O": [0.11, -0.11]}, "list_of_orders": [{"order": "the ground state's order (spins opposed in none of the Ni–Ni pairs at 2.89 Å and all at 4.10 Å)", "energy_meV_per_magnetic_atom": -3.1}, {"order": "spins opposed in none of the Ni–Ni pairs at 2.89 Å and half at 4.10 Å", "energy_meV_per_magnetic_atom": -1.1}, {"order": "parallel spins", "energy_meV_per_magnetic_atom": 0}, {"order": "spins opposed in half of the Ni–Ni pairs at 2.89 Å and all at 4.10 Å", "energy_meV_per_magnetic_atom": 5.3}, {"order": "spins opposed in all of the Ni–Ni pairs at 2.89 Å and none at 4.10 Å", "energy_meV_per_magnetic_atom": 11.3}]}, "structure": {"cell": {"a": 7.476, "b": 8.284, "c": 5.257, "beta": 130.43}, "sites": [["Cu", "4a", 0, 0, 0], ["Cu", "4c", 0.25, 0.25, 0], ["Ni", "4e", 0, 0.4277, 0.25], ["O", "8f", 0.1977, 0.4192, 0.7321]], "relaxed_in": "r²SCAN", "starting_structure": "a calculated one from the Alexandria database"}, "ground_state": {"method": "r²SCAN", "program": "dft", "energy_above_hull_meV_per_atom": 157}, "notes_on_the_results": {"notes": ["By their coarse meshes of k-points, the list's energies can be several meV off.", "Another structure of this formula, one built by analogy with a form of Ag₂NiO₂, in space group R-3m, lies 14 meV per atom below the crystal.", "Spins are parallel out to 2.89 Å, and opposed in all of the Ni–Ni pairs at 4.10 Å and in none at 5.26 Å. The spins form alternating (100) layers, 2.8 Å apart.", "This is the lowest state found from 11 collinear starts. The list's distances and energies, per Ni, are from rougher runs with fewer k-points, on the structure relaxed from parallel spins. With the full k-points, and relaxed only where that promised a gain, this state lies 3.1 meV per Ni below parallel spins. Relaxing this order promised next to no gain, so its structure is the one to which the parallel start relaxed. The list leaves out further states, from +5.3 up.", "Without a U, the gap in r²SCAN of a compound with moments on an open d shell can be several times too narrow."]}}